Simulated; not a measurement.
{"formula": "LaCo3Ge2", "space_group": "P6_3/mmc", "property": "optical response and colour of a metal", "method": {"name": "r²SCAN", "program": "dft", "known_error": "In our tests on 21 metals, its reflectance near 633 nm missed the measured one by 4 percentage points in the median, but by 19 to 28 in copper, TiN and AuAl₂, and in an earlier test by 38 in VN."}, "notes": ["The spectrum is that of independent particles, without local fields or spin–orbit coupling. The free electrons' damping isn't calculated, but taken as 0.1 eV. The transitions between bands are smeared by 0.1 eV, and their lifetimes, which would smooth peaks and dips, are left out.", "A reflectance is a flat surface's at normal incidence, and the colour is that of its mirror reflection in daylight. They and ε are means over polarisations. The film is free-standing and has that mean ε, and the sunlight is AM1.5G. The sphere is far smaller than the wavelength, and a value for a range is a mean over photon energy.", "These are the figures of the magnetic order that is given, and can change much with that order. The plasma energy and colour can be far off if the moments are false. r²SCAN misplaces the f levels of La, so the transitions from or to them are unreliable.", "The lowest plasmon is taken as the first energy at which ε₁ rises through zero with an ε₂ under 2, or under 5 if that zero is sharp. The strongest peak of energy loss can lie far higher. Over 8 eV ε₁ often grazes zero, so the plasmon can be many eV wide, and another zero could have counted. Its energy hasn't been tested against measurement.", "The remaining notes are on the crystal's structure and ground state.", "r²SCAN puts the magnetic metals Cr, Fe and Co too low in energy beside many of their compounds, so one that has been made can seem unstable, most of all where that element is among its competing phases.", "r²SCAN can give a metal moments that are too large, or that the real one lacks, and can choose the wrong order."], "caution": "The crystal's structure or ground state is in some doubt; see the notes after the results.", "structure": {"cell": {"a": 4.039, "c": 14.107}, "sites": [["La", "2b", 0, 0, 0.25], ["Co", "2a", 0, 0, 0], ["Co", "4f", "1/3", "2/3", 0.0603], ["Ge", "4f", "1/3", "2/3", 0.6074]], "relaxed_in": "r²SCAN", "starting_structure": "a calculated one from the Alexandria database"}, "values": {"unscreened_plasma_energy_of_free_electrons_eV": 2.94, "least_unscreened_plasma_energy_over_polarisations_eV": 1.96, "polarisation_of_plasmon_and_onset": "across c", "lowest_plasmon_eV": 15.11, "interband_onset_eV": null, "reflectance_percent": {"450 nm": 47, "550 nm": 48, "633 nm": 52, "650 nm": 53}, "permittivity_at_633_nm": {"ε1": -2.0, "ε2": 16}, "interband_ε2": {"0.5 eV": 58, "0.75 eV": 45, "1 eV": 43, "1.25 eV": 31, "1.5 eV": 24, "2 eV": 15, "3 eV": 11, "5 eV": 8.0}, "plasmonic_quality_−ε1/ε2_at_633_nm": 0.13, "colour_CIELAB": {"L*": 75, "a*": 3, "b*": 3, "C*": 4}, "sunlight_absorbed_by_an_opaque_piece_percent": 44, "daylight_through_a_10_nm_film_percent": 32, "width_of_hyperbolic_range_eV": 0.0, "absorption_of_a_small_sphere_in_water_um2_per_um3": {"400 to 700 nm": 19, "700 to 1350 nm": 5.5}, "mean_interband_ε2_from_800_to_2500_nm": 39}, "ground_state": {"method": "r²SCAN", "program": "dft", "energy_above_hull_meV_per_atom": 65, "magnetic_order": "antiferromagnetic", "kind_of_order_is_decided_in_this_method": false}, "notes_on_the_results": {"notes": ["The free electrons' plasma energy is 2.94 eV (3.3 across c and 2.0 along c). The plasmon is given for light polarised across c, where the crystal conducts best. That polarisation's ε₁ first rises through zero at 0.59 eV, but with an ε₂ of 44 that is too damped to count as a plasmon. The lowest zero that is sharp, or has little loss, is the plasmon at 15.11 eV.", "For light polarised across c, the ε₂ of the transitions between bands is already over 1 at 0.3 eV, the lowest energy that is looked at, so no onset is given. A clear window, in which it stays under 1 just above the plasmon, is looked for only where the plasmon lies under 5 eV.", "The absorption of a small sphere of it in water has no strong, clear peak between 0.5 and 5 eV, but rises to 55 μm² per μm³ by 5 eV. The sphere's plasmon needs ε₁ near −3.5 and a small ε₂.", "From 3.37 eV to 3.92 eV, ε₁ is negative for one polarisation and positive for another, and that is the widest of several such stretches. But to count as hyperbolic it has to be larger in size than ε₂ in both, and no such range is 0.05 eV wide. Within that stretch it comes nearest at 3.61 eV, where ε is −1.7 + 10i across c and 1.4 + 7.9i along c.", "The remaining notes are on the crystal's structure and ground state.", "The magnetic order is undecided, since the lowest states are too close to rank with confidence."]}, "run_times": {"this_property": ["r²SCAN single point with independent-particle optics (12 atoms, 576 k-points, 206 bands, k·p interpolation between the k-points, spin-polarised): 2.4 min on 16 vCPUs (Intel Xeon)."]}}